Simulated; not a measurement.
{"formula": "HfZrO4", "space_group": "P2_1", "property": "point defect", "of": {"defect": "As on O's site", "site": ["O", "2a", 0.428, 0.1387, 0.3662]}, "method": {"name": "HSE06 supercell at one k-point, with the atoms relaxed from where r²SCAN left them after a search in PBEsol, and corrected for its size, with r²SCAN's changes of energy in a larger supercell of 192 atoms", "program": "VASP 6.6.1, with our DFT code for the band gap and the permittivities, and pydefect 0.10.1 for the correction", "known_error": "This sort of defect wasn't checked systematically, but donors' levels deeper than 0.1 eV were 0.3 eV from measured ones on average, and anion vacancies' 0.5 eV; those tests had no larger supercell and no relaxation in the hybrid. This method failed a later check on impurities of many sorts, though it would have passed without the cases in Ge. It missed 11 of 52 measured levels, and we allowed at most a fifth. With each missed one put at a band edge, it was off by 17% of the gap on average, and a guess of mid-gap by 24%. That leaves out 54 more, which it hadn't settled or hadn't been run for. Of the 33 in hosts other than Ge it missed 2, and was off by 9%, against that guess's 24%."}, "notes": ["The remaining notes are on the crystal's structure and ground state.", "The gap in r²SCAN is typically 20 to 30% too narrow, by our tests."], "caution": "Some of these results are doubtful; see the notes after them.", "values": {"host_band_gap_eV": 5.74, "stable_charges": [3, 1, 0, -1], "further_charges_may_be_stable": true, "transition_levels": [{"charges": "+3/+1", "above_valence_band_eV": 2.58, "below_conduction_band_eV": 3.15}, {"charges": "+1/0", "above_valence_band_eV": 3.29, "below_conduction_band_eV": 2.44}, {"charges": "0/-1", "above_valence_band_eV": 3.32, "below_conduction_band_eV": 2.42}], "capture_of_a_carrier": {"charge_before": -1, "captures": "hole", "zero_phonon_line_eV": 3.32, "relaxation_energy_eV": 0.83, "mean_phonon_energy_meV": 59, "huang_rhys_factor": 14.1, "classical_barrier_to_nonradiative_capture_eV": 1.86, "emission_peak_if_radiative_eV": 2.49, "emission_width_at_300_K_eV": 0.58}}, "structure": {"cell": {"a": 5.051, "b": 5.078, "c": 5.267, "beta": 90.03}, "sites": [["Hf", "2a", 0.2324, 0, 0.032], ["Zr", "2a", 0.2341, 0.5011, 0.4687], ["O", "2a", 0.0367, 0.2498, 0.7327], ["O", "2a", 0.0386, 0.7501, 0.7709], ["O", "2a", 0.428, 0.1387, 0.3662], ["O", "2a", 0.4338, 0.6433, 0.133]], "relaxed_in": "r²SCAN", "starting_structure": "an ordered model of a disordered alloy, made by putting other elements into a structure from the Materials Project or the Crystallography Open Database and relaxing it with the learned potential PET-OMat"}, "ground_state": {"method": "r²SCAN", "program": "our DFT code", "energy_above_hull_meV_per_atom": 19, "magnetic_order": "none"}, "notes_on_the_results": {"notes": ["Charges from +3 to −1 were calculated, in a supercell of 96 atoms whose images lie 10.5 Å apart. There, at one mean-value k-point, away from Γ, VASP relaxed 103 defect structures with PBEsol, and then, with r²SCAN, the best at each charge that the defect held. A relaxation stops, often at its first step in the second functional, once it is predicted to gain under 4 meV more in the first or 8 meV in the second, and that gain is counted. One that runs out of steps may have up to 50 meV left. The size correction (after Kumagai and Oba) uses a static permittivity of 20 to 26 by axis. Each of three sites of O had its own search through the charges. The numbers here are for the site O3, on which the defect costs least in r²SCAN, to within 0.05 eV, at a charge of 0. Of the four sites that O has, only three were calculated.", "VASP then relaxed the perfect cell and five of the defect's structures in HSE06, on the same lattice. The perfect cell's atoms moved by up to 0.03 Å, which gained 0.05 eV, and the defect's structures were given the same moves beforehand. The valence-band top is the perfect cell's highest level, moved by r²SCAN's step from its k-point to the true top. The gap of 5.74 eV is HSE06's by our DFT code on r²SCAN's structure, plus the 0.03 eV by which relaxing widened it at the cell's k-point. These values leave out spin–orbit coupling, which narrows the ground state's gap by 0.03 eV.", "With r²SCAN, VASP also relaxed the states that are stable or nearly so in a larger supercell, of 192 atoms whose images lie 14.3 Å apart, and corrected them likewise. That changed their energies by +0.07 eV at +3, −0.02 eV at +2, +0.02 eV at +1, 0.00 eV at 0 and 0.00 eV at −1. HSE06 wasn't run in that cell, and its energies at those charges are given the same changes.", "As the Fermi level rises through the gap, the defect's charge goes from +3 to +1, then 0, then −1. (+3/+1) lies 2.58 eV above the valence-band top and 3.15 eV below the conduction-band bottom. It takes more than one electron at once (negative U), and there the charge +2 lies 0.11 eV higher. (+1/0) lies 3.29 eV above the valence-band top and 2.44 eV below the conduction-band bottom. (0/−1) lies 3.32 eV above the valence-band top and 2.42 eV below the conduction-band bottom.", "Counting from the valence-band top, the study from r²SCAN's energies, in HSE06's gap of 5.71 eV on r²SCAN's structure, has (+3/+1) at 2.51 eV; (+1/0) at 3.12 eV; (0/−1) at 3.28 eV.", "At a charge of −1, it has 3 Zr at 2.43 to 2.81 Å, 1 Hf at 2.48 Å and 7 O at 2.65 to 2.96 Å, where O had 2 Zr at 2.04 to 2.14 Å, 1 Hf at 2.14 Å and 5 O at 2.53 to 3.00 Å, and lies 0.6 Å off the site. At a charge of 0, with one unpaired electron and 48% of the atoms' spin on one As, it has 3 Zr at 2.43 to 2.89 Å, 1 Hf at 2.53 Å and 5 O at 2.60 to 2.83 Å, where O had 2 Zr at 2.04 to 2.14 Å, 1 Hf at 2.14 Å and 4 O at 2.53 to 3.00 Å, and lies 0.5 Å off the site. At a charge of +1, it has 1 O at 1.90 Å, where O had 2 Zr at 2.04 to 2.14 Å and 1 Hf at 2.14 Å (of which 1 Hf is now 2.57 Å away and 2 Zr are now 2.51 to 2.60 Å away), and lies 0.7 Å off the site. At a charge of +3, it has 2 O at 1.86 to 1.89 Å, where O had 2 Zr at 2.04 to 2.14 Å and 1 Hf at 2.14 Å (of which 1 Hf is now 2.97 Å away and 2 Zr are now 2.48 to 3.04 Å away), and lies 1.2 Å off the site.", "The defect's own relaxation in HSE06 gained 0.06 eV at +3, 0.04 eV at +2, 0.04 eV at +1, 0.03 eV at 0 and 0.03 eV at −1.", "At a charge of −1 the defect can capture a hole from the valence-band top, which frees 3.32 eV. The atoms then move, by 2.4 amu^½ Å in mass-weighted distance, and give 0.83 eV to phonons, so the emission peaks at 2.49 eV. Of that relaxation, 0.31 eV is the correction for the cell's size, mostly for the ions' polarisation beyond it. The motion and its forces are only those within the cell. By the forces that set off that motion, the phonons' mean energy is 59 meV, and so the Huang–Rhys factor is 14. That makes the band 0.52 eV wide at half its height in the cold, and 0.58 eV at 300 K. The two states' parabolas cross 1.9 eV up, which is the classical barrier to capture without light. Any error in HSE06's gap passes into these energies. Stiff modes rule the phonons' mean energy, so the Huang–Rhys factor is a lower bound. In our one test, HSE06 put the emission of C in GaN 0.6 eV too low.", "The levels on the other sites are only for information, and are from r²SCAN's energies in the first supercell, counted from HSE06's valence-band top. On O2 it costs 0.45 eV more in mid-gap, and has (+3/+1) at 2.88 eV; (+1/−1) at 3.44 eV. On O1 it costs 0.07 eV more in mid-gap, and has (+3/+1) at 3.07 eV; (+1/−1) at 3.45 eV.", "No charge more positive than +3 was calculated, though it may reach one, so a level may be missing. Only the nearest neighbours are listed, so longer bonds may be left out. An element's sites are numbered in the order in which the structure lists them.", "The charge 0 is stable by only 0.01 eV, which is within this method's error, so it may not be stable at all. HSE06 often makes so wide a gap too narrow, by a few tenths of an eV or, in the widest, by over 2 eV, so levels may lie further from one edge or both than is given, and one just inside the true gap may be missed.", "The functionals r²SCAN, HSE06 and DD-RSH-CAM agree that this defect can turn positive (a donor level) or negative (an acceptor level), but not on its charges: in r²SCAN and HSE06 it is stable at a charge of +3, +1, 0 and −1; in DD-RSH-CAM at +3, +1 and −1. A level counts here however deep it is, and needn't dope the crystal. Further charges may be stable in each. Of the levels that can be compared, (+3/+1) differs most: r²SCAN, HSE06 and DD-RSH-CAM put it 44%, 45% and 48% of the way up their gaps, and differ by 4% of the gap. These results aren't independent: each hybrid starts from r²SCAN's structures and spins and tries no other charge, and r²SCAN takes HSE06's band edges."]}, "run_times": {"this_property": ["Our DFT code, r²SCAN single point (12 atoms, 90 k-points): 17 s on 4 vCPUs (Intel Xeon Platinum 8488C).", "Our DFT code, HSE06 single point with band energies (12 atoms, 36 k-points, bands at 9 k-points): 2.0 min on 16 vCPUs (AMD EPYC).", "Our DFT code, r²SCAN single point with band energies (12 atoms, 128 k-points, bands at 4 k-points): 21 s on 4 vCPUs (Intel Xeon).", "Our DFT code, r²SCAN DFPT Γ-point phonons, permittivity and Born charges with their ground state (12 atoms, 90 k-points, further k-points of its own for the field's response): 1.8 min on 4 vCPUs (Intel Xeon 6975P-C).", "pydefect, finite-size charge corrections, 115 runs: 1 to 5 s each on 4 vCPUs, summing to 4.8 min.", "Its runs, timed or not, include those on the perfect crystal, and the semilocal search for the defect's structures."]}}